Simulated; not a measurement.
{"formula": "Na3Ba2EuBiSb2", "space_group": "Amm2", "property": "electric field gradients and quadrupole couplings", "method": {"name": "r²SCAN+rVV10", "program": "dft", "known_error": "In our tests on 74 crystals, none a known magnet or with a U, 83 quadrupole couplings lay typically 10% from the measured ones, but small ones can be far off, and in four salts with nearly degenerate d orbitals Fe's Mössbauer splittings were mostly 1.6 to 3 times too large."}, "notes": ["The gradients are for atoms at rest. Vzz is the tensor's principal value of largest size. A coupling is the size of eQVzz/h, for the isotope's tabulated quadrupole moment Q (Stone, IAEA, INDC(NDS)-0833, 2021, and for Bi arXiv:2503.19488). A site's number counts its element's sites in the structure's order. The gradients are calculated with harder PAW data than usual, which can change the gradients at elements other than Bi by about a tenth.", "Spin–orbit coupling is left out, which can move the gradients at and beside Eu, Bi and Sb. In our tests it moved some heavy elements' by next to nothing, and Bi's in Bi₂Se₃ by over half.", "We haven't compared a gradient at Eu with measurement, so the known error doesn't cover it.", "The gradients are those of the magnetic state, whose order, uneven filling of the orbitals or slight distortion can give a site a gradient or an asymmetry that the structure's symmetry forbids. Where it makes a site's atoms differ, the largest is given. An NQR line leaves out the hyperfine field of that order, which would split it.", "The remaining notes are on the crystal's structure and ground state.", "r²SCAN can make the volume of a compound of divalent Eu 5% too small.", "r²SCAN puts europium's filled 4f states too high, so the real gap may be much wider than r²SCAN's.", "With spin–orbit coupling a gap in r²SCAN+rVV10 is usually too narrow, so it needn't be nearer the real one than the gap without.", "r²SCAN+rVV10 can choose the wrong magnetic order, or give one to a crystal that really has none."], "caution": "Some of these results are doubtful; see the notes after them.", "structure": {"cell": {"a": 4.987, "b": 14.34, "c": 8.482}, "sites": [["Na", "2a", 0, 0, 0], ["Na", "4d", 0, 0.1212, 0.3665], ["Ba", "4e", 0.5, 0.2117, 0.0281], ["Eu", "2b", 0.5, 0, 0.6577], ["Bi", "2b", 0.5, 0, 0.2541], ["Sb", "4d", 0, 0.1597, 0.7387]], "relaxed_in": "r²SCAN+rVV10", "starting_structure": "a calculated one from the Open Quantum Materials Database"}, "values": {"sites": {"Na1": {"Vzz_1e21_V_per_m2": -0.58, "asymmetry": 0.25, "isotope": "23Na", "quadrupole_coupling_size_MHz": 1.45, "highest_NQR_line_MHz": 0.733}, "Na2": {"Vzz_1e21_V_per_m2": -0.23, "asymmetry": 0.47, "isotope": "23Na", "quadrupole_coupling_size_MHz": 0.573, "highest_NQR_line_MHz": 0.297}, "Ba": {"Vzz_1e21_V_per_m2": 9.92, "asymmetry": 0.11, "isotope": "137Ba", "quadrupole_coupling_size_MHz": 56.6, "highest_NQR_line_MHz": 28.4}, "Eu": {"Vzz_1e21_V_per_m2": 10.5, "asymmetry": 0.08, "isotope": "151Eu", "quadrupole_coupling_size_MHz": 228, "highest_NQR_line_MHz": 68.4}, "Bi": {"Vzz_1e21_V_per_m2": -10.6, "asymmetry": 0.19, "Vzz_axis": "along a", "isotope": "209Bi", "quadrupole_coupling_size_MHz": 108, "highest_NQR_line_MHz": 18.0}, "Sb": {"Vzz_1e21_V_per_m2": -2.99, "asymmetry": 0.84, "isotope": "121Sb", "quadrupole_coupling_size_MHz": 39.2, "highest_NQR_line_MHz": 10.6}}}, "ground_state": {"method": "r²SCAN+rVV10", "program": "dft", "energy_above_hull_meV_per_atom": 6, "magnetic_order": "ferromagnetic", "kind_of_order_is_decided_in_this_method": false}, "notes_on_the_results": {"notes": ["By Löwdin's projections, Bi's p orbital along the axis of Vzz holds 1.52 electrons, and the two across it 1.41 each on average. These counts move charge from anions to cations, so they compare only between sites with like neighbours, and to about 0.03 electron. In our tests an imbalance of under 0.2 electron followed the gradient poorly.", "Where the asymmetry is near 1, Vzz's sign and axis say little.", "The remaining notes are on the crystal's structure and ground state.", "The magnetic order is undecided, since the lowest states are too close to rank with confidence.", "The gap depends on the order: in r²SCAN+rVV10 and on the same k-points, another state, with opposed spins and no net moment, has a gap that is 0.10 eV wider."]}, "run_times": {"this_property": ["r²SCAN+rVV10 single point with electric field gradients (9 atoms, 144 k-points, spin-polarised, 800 eV cutoff): 1.8 min on 16 vCPUs (Intel Xeon).", "r²SCAN+rVV10 single point (9 atoms, 144 k-points, spin-polarised): 38 s on 16 vCPUs (Intel Xeon).", "Together these used 39 vCPU-minutes."]}}